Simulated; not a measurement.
{"material": "A free film of α-PbO₂-type (Pbcn) SnO2 with (100) faces, 6 layers of cations thick, at its crystal's own lattice, with 2 × (HF taken up) on each face of the cell", "series": ["A free film of α-PbO₂-type (Pbcn) SnO2 with (100) faces, 6 layers of cations thick, at its crystal's own lattice, with both faces ended alike. What changes is the ending."], "method": "Plane-wave PAW DFT in VASP 6.6.1, with static nuclei and a 600 eV cutoff, on a neutral periodic film of Sn12O24F4H4 with 14 Å of vacuum and a dipole correction. It was cut from the crystal's r²SCAN+rVV10 structure (indexed on a cell of 4.724, 5.730 and 5.230 Å at 90.0°, 90.0° and 90.0°), with a face of 5.230 × 5.730 Å at 90.0°. Energies are on a 2×3 k-mesh that is shifted off Γ. Levels are on a 4×4 one with Γ, which can miss a band's edge, and so are HSE06's energies, as differences from r²SCAN+rVV10's. One-shot HSE06 is HSE06's energy and levels on r²SCAN+rVV10's orbitals, without self-consistency. There is no vibrational energy, substrate or electrode. The learned potential PET-MAD, with an electrostatic term of ours, relaxed 660 arrangements of a face on 2 cuts of the crystal, with the inside held, and then 40 whole films. With its steps, r²SCAN+rVV10 relaxed 1 structure. No larger cell was searched, and no other phase unless the film fell into it. Every atom was free, with no symmetry. The other functionals' values are single points on that structure and on its crystal's. By our own marks, a film keeps its phase if at most a twentieth of its middle layers' bonds break, as few are new, and as vectors they lie within 0.35 Å of the crystal's on average. A bond that moves by over 1.2 Å counts as broken.", "known_errors": ["We have no measured energy for this sort of ending.", "The crystals' ionisation energies in HSE06, one-shot or self-consistent, against 9 from photoemission on oxides and GaN: 7% off on average (our mark is 10%), and 3 are too large in size; the changes between them are 71% off (mark 50%), and 24 of 27 go the right way. This missed our marks.", "A search with twice the effort, from another seed, found a lower form, by over 0.02 J/m², in 3 of 34 films with an ending or moved ions that keep their phase. The largest gain was 0.09 J/m², or 8% of their mean surface energy.", "The records give the forms so found, but a film with no such start may have missed as much.", "With hydrogen on the faces, the levels depend on which of several nearly tied arrangements is lowest. In 33 of our first 94 watered films with several forms, those within 0.1 eV of each other differed by over 0.5 eV in the vacuum's step, and by up to 1.9 eV, or 30% of an ionisation energy.", "In PBEsol, Quantum ESPRESSO's energies for each area differ from VASP's by 1.1% on average, in 82 of our bare films.", "On average over the 16 of our bare SnO2 films that had both, one-shot HSE06 differs from self-consistent HSE06 by 1.1% in the energy for each area, +0.05 eV (+0.6%) in the ionisation energy and +0.01 eV (+0.5%) in the gap."], "thickness_at_the_crystal's_density_nm": 1.42, "r²SCAN+rVV10_phase": "Of the 36 bonds that its middle has as cut, it has broken 0, and it has made 0 new. As vectors they lie 0.00 Å from the crystal's. The coordination there is 6.0. So it keeps its phase.", "energies": {"about": "The film's energy over that of its crystal and the gases, for the area of its two faces, so it's their mean. The cell takes up 4 HF, as free molecules at 0 K.", "surface_energy_J_per_m2": {"r²SCAN+rVV10": -0.571, "r²SCAN": -0.667, "PBEsol": -0.598, "LDA": -0.744, "one-shot HSE06": -0.583}, "the_compound's_usual_phase": "rutile (P4₂/mnm)", "the_film's_energy_over_that_phase's_crystal_and_the_gases_meV_per_cation": {"r²SCAN+rVV10": -136.7, "r²SCAN": -157.5, "PBEsol": -144.0, "LDA": -195.1, "one-shot HSE06": -122.1}, "its_own_crystal's_part_of_that_meV_per_cation": {"r²SCAN+rVV10": 41.3, "r²SCAN": 50.4, "PBEsol": 42.4, "LDA": 36.8, "one-shot HSE06": 59.5}, "coverage": "6.67 × (HF taken up) per nm²", "energy_of_the_change_from_the_bare_film_eV": {"for": "each (HF taken up)", "r²SCAN+rVV10": -2.543, "r²SCAN": -2.417, "PBEsol": -2.168, "LDA": -2.511, "one-shot HSE06": -2.227, "methods_agree_on_the_sign": "yes"}}, "r²SCAN+rVV10_stress": {"about": "The film's stress beyond its crystal's, as the mean of its two faces. It's positive where a face would shrink, and x is along the cell's first axis.", "surface_stress_N_per_m": {"xx": -0.57, "yy": 0.88, "xy": 0.0}}, "levels_eV": {"the_top's_vacuum_over_the_bottom's": {"r²SCAN+rVV10": 0.0, "r²SCAN": 0.0, "PBEsol": 0.0, "LDA": 0.0}, "about_the_edges": "Against the vacuum beside each face. The film's own edges are its last filled and first empty levels, wherever in the film they lie. The crystal's edges are those of the bulk, placed by the mean potential at the middle layers' cations, so they leave out surface states and confinement.", "the_film's_own_edges": {"r²SCAN+rVV10": {"top": {"ionisation_energy": 8.66, "electron_affinity": 6.11}, "bottom": {"ionisation_energy": 8.66, "electron_affinity": 6.11}, "gap": 2.55}, "one-shot HSE06": {"top": {"ionisation_energy": 9.53, "electron_affinity": 5.9}, "bottom": {"ionisation_energy": 9.53, "electron_affinity": 5.9}, "gap": 3.62}}, "the_crystal's_edges": {"r²SCAN+rVV10": {"top": {"ionisation_energy": 8.63, "electron_affinity": 6.53}, "bottom": {"ionisation_energy": 8.63, "electron_affinity": 6.53}, "gap": 2.1}, "one-shot HSE06": {"top": {"ionisation_energy": 9.49, "electron_affinity": 6.32}, "bottom": {"ionisation_energy": 9.49, "electron_affinity": 6.32}, "gap": 3.17}}, "change_in_the_crystal's_ionisation_energy_from_the_bare_film_as_the_faces'_mean": {"r²SCAN+rVV10": -0.3, "one-shot HSE06": -0.29, "methods_agree_on_the_sign": "yes"}}, "r²SCAN+rVV10_structure": {"about": "Coordinations are Hoppe's effective ones, with their weighted bond lengths. An anion's charge is Bader's, with its hydrogens'. A face's anions are those down to 1.2 Å under its outer layer of cations.", "space_group_within_0.05_A": "Pca2_1", "its_cut_leaves_two_like_faces": true, "the_crystal": {"coordination": 6.0, "bond_A": 2.063, "bader_charge_e": 2.59, "anions": ["8 O on 3 cations at 2.07 Å, -1.30 e"]}, "layers_of_cations_from_the_top": {"coordination": [5.8, 6.0, 6.0, 6.0, 6.0, 5.8], "bond_A": [2.042, 2.063, 2.064, 2.064, 2.063, 2.042], "bader_charge_e": [2.64, 2.6, 2.59, 2.59, 2.6, 2.64]}, "spacings_between_them_A": [2.365, 2.363, 2.365, 2.363, 2.365], "their_changes_from_the_crystal's_percent": [0.1, 0.1, 0.1, 0.0, 0.1], "each_face's_anions_and_any_foreign_ones_inside": {"top": ["2 F on 1 cation at 1.94 Å, -0.74 e", "2 O on 3 cations at 2.06 Å, -1.30 e", "2 OH on 2 cations at 2.09 Å, -0.60 e"], "bottom": ["2 F on 1 cation at 1.94 Å, -0.74 e", "2 O on 3 cations at 2.06 Å, -1.30 e", "2 OH on 2 cations at 2.09 Å, -0.60 e"]}, "cell_A": [[5.23, 0.0, 0.0], [0.0, 5.73, 0.0], [0.0, 0.0, 28.5]], "fractional_positions": {"H": "0.6650 0.2585 0.7547; 0.1650 0.7424 0.7547; 0.1650 0.2424 0.2453; 0.6650 0.7585 0.2453", "F": "0.5893 0.8972 0.7484; 0.0893 0.1036 0.7484; 0.0894 0.6037 0.2516; 0.5894 0.3972 0.2516", "O": "0.5672 0.3977 0.7468; 0.0672 0.6031 0.7467; 0.4159 0.6092 0.6700; 0.9159 0.3917 0.6700; 0.9202 0.8926 0.6623; 0.4202 0.1083 0.6623; 0.0769 0.1074 0.5861; 0.5769 0.8935 0.5861; 0.5772 0.3943 0.5798; 0.0772 0.6067 0.5798; 0.9205 0.3937 0.5032; 0.4205 0.6072 0.5032; 0.4205 0.1072 0.4968; 0.9205 0.8937 0.4968; 0.0772 0.1067 0.4202; 0.5772 0.8943 0.4202; 0.0769 0.6074 0.4139; 0.5769 0.3935 0.4139; 0.4202 0.6084 0.3377; 0.9202 0.3926 0.3377; 0.9160 0.8917 0.3300; 0.4160 0.1092 0.3300; 0.0672 0.1032 0.2532; 0.5672 0.8978 0.2532", "Sn": "0.7467 0.6679 0.7074; 0.2467 0.3329 0.7074; 0.2487 0.8351 0.6244; 0.7487 0.1658 0.6244; 0.2490 0.3347 0.5415; 0.7490 0.6662 0.5415; 0.7490 0.1662 0.4585; 0.2490 0.8347 0.4585; 0.7487 0.6658 0.3756; 0.2487 0.3351 0.3756; 0.7467 0.1680 0.2926; 0.2467 0.8330 0.2926"}}, "run_times": ["a crystal's r²SCAN+rVV10 relaxation in VASP, with steps from PET-MAD, 2 runs (6 to 12 atoms): 398 to 861 s each on 16 vCPUs (AMD EPYC).", "a search of the faces with the learned potential PET-MAD, 6 runs (36 to 44 atoms): 95 to 261 s each on 16 vCPUs (AMD EPYC, Intel Xeon).", "a film's r²SCAN+rVV10 relaxation in VASP, with steps from PET-MAD, 2 runs (36 to 44 atoms): 982 to 1,560 s each on 16 vCPUs (AMD EPYC).", "relaxations with the learned potential PET-MAD, 2 runs (44 atoms): 25 to 43 s each on 8 vCPUs (Intel Xeon).", "a film's single points in VASP, in r²SCAN+rVV10, r²SCAN, PBEsol and the LDA, with Bader's charges by critic2, 2 runs (36 to 44 atoms): 1,552 to 2,417 s each on 16 vCPUs (AMD EPYC).", "a film's one-shot HSE06 single point in VASP, after one in r²SCAN+rVV10, 2 runs (36 to 44 atoms): 2,318 to 2,425 s each on 16 vCPUs (AMD EPYC).", "a crystal's single points in VASP, in r²SCAN+rVV10, r²SCAN, PBEsol and the LDA, with Bader's charges by critic2, 3 runs (6 to 12 atoms): 265 to 864 s each on 16 vCPUs (Intel Xeon).", "a crystal's one-shot HSE06 single point in VASP, after one in r²SCAN+rVV10, 3 runs (6 to 12 atoms): 343 to 793 s each on 16 vCPUs (AMD EPYC).", "a molecule's r²SCAN+rVV10 relaxation in VASP, and its single points in the other functionals (2 atoms): 496 s on 16 vCPUs (AMD EPYC)."]}